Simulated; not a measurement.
{"step": "CH2NH* → CHNH* + H*", "face": "CsCl-type RuSi(110)", "about": "Part of a network of reactions for the thermal atomic layer deposition of RuSi on itself. The slab was cut from the crystal at rev-vdW-DF2's lattice (a = 2.931 Å), and is 6.3 Å thick, with its lowest 50% of atoms held and Ru and Si outermost. In rev-vdW-DF2 it had the lowest surface energy of 8 endings of 5 low-index faces that aren't polar, each in its smallest cell, at chemical potentials midway between those of the film's equilibria with its two neighbouring solids. In rev-vdW-DF2's tests of this slab with Cl, CO and an adatom, a finer k-mesh than the energies' moved an energy of adsorption by up to 0.03 eV (1.5%), a wider cell (where the site was the same) by 0.02 eV (1.1%), and more held layers by 0.04 eV (2.2%), where the percentages are of those energies' mean size. The film is taken to be this form of the crystal, though it may grow in another, or be amorphous.", "method": "Plane-wave PAW DFT in our DFT code. rev-vdW-DF2 made the structures and vibrations, from starts that learned potentials proposed, and r²SCAN+rVV10, optB88-vdW and RPBE are single points on those structures. optB88-vdW is close kin to rev-vdW-DF2, so their agreement shows little, and RPBE has no dispersion, so it binds large fragments too weakly. A star marks what is adsorbed. Each fragment is alone in its cell on a clean face, where a film that grows is crowded and rough. Energies are electronic, with no zero-point energy unless they say so. The slab is Ru32Si32, with its lowest 32 atoms held, in a cell of 0.97 nm² by 22.5 Å, with a dipole correction. Its k-mesh is 2×2 shifted for structures and 3×3 for energies, which are extrapolated from a Gaussian smearing of 0.2 eV. Each energy had a search for lower electronic states. rev-vdW-DF2's also tested for a magnet, and the other methods have spin only where it found one. Wavenumbers are with the slab held still, so by the reduced mass the stretch of a bond to one of its atoms is too low, by up to about half where that atom is much the lighter. Reactants and products are each at their lowest found, and apart, from runs that aren't among those timed here. Free molecules and solids were relaxed in rev-vdW-DF2 too, in cells and meshes of their own, and each method has one cutoff for them and the slab. Atoms count as bonded within 1.22 times the sum of their covalent radii plus 0.1 Å, and hollows of different stacking aren't told apart.", "search": "The learned potential PET-MAD began 18 scans and 40 guesses with the bonds half made, and refined the lowest, which it also tried at 24 other places. Another learned potential climbed from 32 copies of the lowest tops. DFT tried 3 of the lowest paths, and a lower one may exist. Moves between sites and conformers are taken to be faster than the step. One calculator jumped between all these structures, which is the likely cause of any warning on its trajectory's energy.", "known_errors": ["Against 15 barriers of small molecules on Ru, Rh, Ir and NiAl, derived from measurements (three are those of functionals that match molecular beams, one of them RPBE), the mean absolute error was 0.41 eV (46% of the mean size) in rev-vdW-DF2, 0.50 (55%) in r²SCAN+rVV10, 0.35 (39%) in optB88-vdW and 0.16 (18%) in RPBE. On average rev-vdW-DF2 put the 7 from the gas 0.56 eV (77%) too low, the 5 splittings on the surface 0.29 eV (31%) too low and the 3 recombinations 0.28 eV (22%) too high. In rev-vdW-DF2, 29 differences between them of over 0.2 eV (0.87 on average) were 58% off, and 86% had the right sign. So rev-vdW-DF2 missed our pass mark (0.2 eV and 25%, with differences under 50% off and 85% right in sign). RPBE met it. Trends between faces are barely tested. No measured case had a halogen, a precursor or a large ligand, or was on Mo or a silicide.", "A random 162 steps were searched again on PET-MAD alone, about three times as hard and from another seed. In rev-vdW-DF2 its top was over 0.1 eV lower (about 14% of a typical barrier) in 24, and that much higher in 11. Only 10 of the lower ones were converged saddles that lead to the products, and those were at most 0.5 eV lower.", "As a test of the program alone, VASP made r²SCAN+rVV10 single points on the same structures for 1099 steps of smaller fragments without spin. Its barriers differed from our DFT code's by a mean 0.004 eV (0.6% of their mean size), and by at most 0.03."], "outcome": "The top is a saddle that was converged on DFT's forces, with a negative curvature along its mode. DFT relaxations from its two sides gave the structures before and after it. Those could stop at 0.05 eV/Å, so either may be a shelf and no true minimum.", "top_above_the_reactants_eV": {"rev-vdW-DF2": 0.66, "r²SCAN+rVV10": 0.67, "optB88-vdW": 0.76, "RPBE": 0.75, "range": "0.10 eV, 14% of their mean size (0.10 eV without RPBE)"}, "top_above_the_free_molecule_eV": {"rev-vdW-DF2": -0.6, "r²SCAN+rVV10": -0.72, "optB88-vdW": -0.43, "RPBE": 0.36, "range": "1.08 eV, 205% of their mean size (0.29 eV without RPBE)", "signs": "differ, but only by RPBE's"}, "reaction_energy_eV": {"rev-vdW-DF2": 0.17, "r²SCAN+rVV10": 0.26, "optB88-vdW": 0.19, "RPBE": 0.12, "range": "0.14 eV, 76% of their mean size (0.09 eV without RPBE)", "signs": "agree"}, "rates": {"about": "By transition-state theory, at kT/h over the highest in free energy of the top and the two sides, with no tunnelling, diffusion or count of equivalent paths. Where two fragments meet, a constant is per site, and is to be multiplied by both coverages. The adsorbate's atoms vibrate harmonically on a rigid slab, with imaginary modes and those under 50 cm⁻¹ raised to that, which understates the entropy of what is loosely bound.", "°C": [200, 300, 400], "forward": {"rev-vdW-DF2_zero_point_change_to_the_top_eV": -0.14, "rev-vdW-DF2_prefactor_over_the_top_at_300_°C_per_s": "9.3e+12", "log10_rate_constant_per_s": {"rev-vdW-DF2": [7.4, 8.5, 9.2], "r²SCAN+rVV10": [7.2, 8.3, 9.1], "optB88-vdW": [6.3, 7.5, 8.4], "RPBE": [6.5, 7.7, 8.5], "range": [1.1, 1.0, 0.8], "range_without_RPBE": [1.1, 1.0, 0.8]}}, "backward": {"rev-vdW-DF2_zero_point_change_to_the_top_eV": 0.02, "rev-vdW-DF2_prefactor_over_the_top_at_300_°C_per_s": "1.7e+12", "log10_rate_constant_per_s": {"rev-vdW-DF2": [6.9, 7.8, 8.5], "r²SCAN+rVV10": [7.7, 8.5, 9.0], "optB88-vdW": [6.0, 7.1, 7.8], "RPBE": [5.4, 6.6, 7.4], "range": [2.3, 1.9, 1.6], "range_without_RPBE": [1.7, 1.4, 1.2]}}, "from_the_gas": {"about": "Of an ideal gas that is trapped at every collision, and then either leaves or takes this step, on 15 sites a nm².", "collisions_per_site_and_s_at_10_Pa": [15000.0, 14000.0, 13000.0], "log10_chance_per_collision": {"rev-vdW-DF2": [0.0, -0.1, -0.3], "r²SCAN+rVV10": [0.0, 0.0, 0.0], "optB88-vdW": [-0.2, -0.8, -1.3], "RPBE": [-8.2, -7.6, -7.1], "range": [8.2, 7.6, 7.1], "range_without_RPBE": [0.2, 0.8, 1.3]}}}, "in_rev-vdW-DF2": {"apart": {"CH2NH*": "C to 1 Ru; N to 1 Ru and 1 Si", "CHNH*": "C to 1 Ru; N to 1 Ru", "H*": "H to 1 Ru"}, "along_the_path": {"before": {"eV_against_the_top_on_the_structures_mesh": -0.49, "parting_C1–H2_Å": 1.09, "bonded": "C to 1 Ru; N to 1 Ru and 1 Si"}, "top": {"eV_against_the_top_on_the_structures_mesh": 0.0, "parting_C1–H2_Å": 1.56, "bonded": "C to 2 Ru; H to 1 Ru; N to 1 Ru and 1 Si"}, "after": {"eV_against_the_top_on_the_structures_mesh": -0.19, "parting_C1–H2_Å": 2.31, "bonded": "C to 2 Ru; H to 1 Ru; N to 1 Ru and 1 Si"}}, "at_the_top": {"bonds_to_the_slab_Å": {"C1–Ru(s)": [2.09, 2.17], "H2–Ru(s)": [1.66], "N4–Si(s)": [1.85], "N4–Ru(s)": [2.27]}, "own_bonds_Å": {"C1–H3": 1.1, "C1–N4": 1.38, "N4–H5": 1.03}, "bader_charge_e": -0.77, "bader_charges_e": {"C1": 0.19, "H2": -0.03, "H3": 0.07, "N4": -1.39, "H5": 0.39}, "work_function_eV": {"clean": 5.14, "with_it": 4.38}, "d_band_centre_of_the_bonded_atoms_when_clean_eV": -1.33, "largest_move_of_a_slab_atom_Å": 0.25, "wavenumbers_cm-1": "678i 253 319 340 461 517 603 709 915 1093 1216 1294 1840 3028 3331", "structure_Å": "C1 0.00 0.00 1.57; H2 0.97 1.22 1.64; H3 -0.58 0.20 2.48; N4 0.65 -1.21 1.52; H5 0.53 -1.91 2.26; Ru(s) 0.59 1.26 0.02; Ru(s) -0.99 -1.06 -0.04; Si(s) 1.72 -1.43 0.03"}}, "notes": ["No barrier was sought between the gas and its adsorbed state."], "run_times": ["a search for a fragment's poses with the learned potential PET-MAD (69 atoms): 306 s on 16 vCPUs (Intel Xeon).", "a search for a step's saddles with the learned potential PET-MAD (69 atoms): 520 s on 16 vCPUs (AMD EPYC).", "rev-vdW-DF2 search for a saddle and its ends in our DFT code, with the learned potential PET-MAD choosing the steps (69 atoms): 353 s on 16 vCPUs (AMD EPYC).", "rev-vdW-DF2 relaxation of a slab in our DFT code (64 atoms): 22 s on 16 vCPUs (AMD EPYC).", "rev-vdW-DF2 single point on a slab in our DFT code, with a search for lower electronic states, 3 runs (64 to 69 atoms): 13 to 590 s each on 16 vCPUs (AMD EPYC, Intel Xeon).", "r²SCAN+rVV10 single point on a slab in our DFT code, with a search for lower electronic states, 2 runs (64 to 69 atoms): 57 to 88 s each on 16 vCPUs (AMD EPYC).", "optB88-vdW single point on a slab in our DFT code, with a search for lower electronic states, 2 runs (64 to 69 atoms): 25 to 36 s each on 16 vCPUs (AMD EPYC).", "RPBE single point on a slab in our DFT code, with a search for lower electronic states, 2 runs (64 to 69 atoms): 15 to 57 s each on 16 vCPUs (AMD EPYC, Intel Xeon).", "searches for saddles and their ends with a learned potential, and not DFT (69 atoms): 22 s on one shared H100.", "rev-vdW-DF2 force constants of an adsorbate by finite differences in our DFT code (69 atoms): 238 s on 16 vCPUs (AMD EPYC)."]}